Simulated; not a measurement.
{"material": "amorphous Si₅₂Al₂₉Zr₁₀B₉ oxynitride with 16% N", "nominal_atomic_percent": {"Al": 10.84, "B": 3.36, "N": 10.02, "O": 52.61, "Si": 19.43, "Zr": 3.74}, "how_its_cells_were_made": "The learned potential PET-MAD-S 1.6 cooled 6 melts of about 100 atoms (starting temperature 3800 to 4500 K) at 100 to 120 K/ps, with its pressure corrected to DFT's, to 45% of their starting temperature, and then to 300 K in a few ps. VASP, in r²SCAN+rVV10 without spin, then relaxed each glass's atoms and volume at 0 K. Springs kept the hot anions from pairing. So fast a quench leaves more disorder than a real glass has, and the composition may really crystallise or unmix.", "cell": "Number 2 of 6. One cell's values scatter about the glass's.", "atoms_in_the_cell": {"Al": 11, "B": 3, "N": 10, "O": 54, "Si": 20, "Zr": 4}, "structure": {"method": "A learned potential's quench, last relaxed in r²SCAN+rVV10 by our DFT code.", "cubic_cell_side_angstrom": 10.809, "positions_angstrom": {"Al": [[9.95, 8.54, 7.27], [4.82, 7.0, 8.71], [0.73, 5.55, 8.01], [4.88, 2.6, 5.85], [9.23, 7.16, 4.18], [5.31, 2.76, 0.18], [6.6, 5.21, 7.22], [9.03, 6.18, 6.53], [0.59, 4.91, 5.51], [4.71, 3.79, 8.53], [7.41, 4.33, 2.08]], "B": [[9.1, 1.15, 5.84], [7.15, 8.89, 2.75], [10.53, 0.18, 2.07]], "N": [[2.66, 0.44, 2.54], [3.25, 5.38, 2.91], [7.51, 7.77, 3.59], [5.48, 1.63, 4.45], [2.04, 1.73, 10.54], [10.05, 6.79, 8.23], [5.12, 1.74, 1.64], [6.87, 10.34, 3.05], [0.62, 9.6, 7.35], [1.22, 1.07, 8.14]], "O": [[4.03, 3.86, 4.93], [6.17, 4.69, 9.05], [9.43, 0.37, 2.85], [6.74, 3.8, 0.46], [3.35, 2.74, 8.04], [5.54, 2.15, 9.34], [8.09, 0.54, 0.64], [7.5, 2.28, 2.66], [8.75, 2.44, 6.18], [3.78, 5.54, 8.68], [8.74, 8.17, 10.33], [7.38, 6.12, 5.69], [0.3, 1.32, 1.5], [1.82, 9.65, 9.87], [10.26, 3.64, 0.39], [6.77, 8.66, 1.38], [4.16, 9.83, 0.38], [6.04, 8.67, 5.59], [1.44, 9.34, 4.09], [2.06, 7.86, 2.06], [5.59, 3.78, 6.94], [10.75, 4.07, 7.08], [8.74, 9.56, 8.0], [9.85, 5.61, 5.02], [0.27, 9.79, 1.8], [9.0, 4.93, 2.22], [10.28, 10.77, 9.84], [2.31, 3.02, 2.05], [6.34, 10.44, 9.1], [9.31, 7.86, 5.83], [10.45, 0.85, 5.78], [3.94, 8.45, 8.89], [9.37, 2.54, 8.75], [4.58, 7.45, 1.86], [5.35, 1.0, 6.92], [10.42, 6.3, 0.21], [5.87, 4.09, 3.12], [1.28, 3.89, 4.34], [1.49, 5.97, 6.53], [8.33, 4.69, 7.38], [3.78, 0.3, 8.93], [1.45, 4.73, 9.41], [3.99, 3.85, 10.43], [2.21, 0.47, 5.52], [10.46, 7.61, 3.1], [5.79, 6.84, 10.3], [0.82, 5.16, 2.08], [2.92, 6.19, 0.3], [5.23, 6.35, 4.43], [8.13, 0.26, 5.57], [6.78, 5.92, 1.34], [4.14, 9.97, 4.1], [5.97, 6.78, 7.52], [8.27, 5.63, 9.97]], "Si": [[9.4, 6.78, 9.84], [0.73, 10.33, 8.88], [10.28, 5.03, 1.23], [6.49, 7.29, 4.91], [0.94, 0.29, 6.55], [5.4, 0.75, 8.52], [5.96, 7.3, 1.08], [1.89, 4.29, 2.93], [3.12, 6.69, 1.83], [1.98, 1.57, 1.46], [2.91, 5.05, 9.99], [6.78, 5.3, 10.42], [2.6, 1.64, 8.94], [0.82, 8.61, 2.78], [9.29, 3.37, 7.38], [7.95, 0.67, 2.24], [4.55, 4.98, 3.95], [2.59, 10.51, 4.1], [3.43, 9.63, 9.79], [5.84, 2.37, 3.04]], "Zr": [[6.25, 10.61, 5.23], [10.69, 2.06, 10.17], [4.64, 10.61, 2.14], [8.24, 9.98, 9.78]]}}, "density": {"method": "The volume that VASP's r²SCAN+rVV10 gave after the learned potential's quench.", "known_error": "It was 4% from the measured density (root mean square) in 45 oxide glasses and dense films.", "g_per_cm3": 2.97}, "thermal_conductivity": {"method": "Calculated by the harmonic theory of Allen and Feldman, in r²SCAN+rVV10 without spin, by our plane-wave PAW DFT code. That relaxed the cell's atoms again at its volume, to 0.003 eV/Å, and found its force constants by perturbation theory, at 500 eV and Γ. They were interpolated to 4×4×4 wavevectors, with the long-ranged forces of the Born charges. A mode's diffusivity sums its couplings to the others by the heat flux, and we gave that sum's delta function a Gaussian's standard deviation of 1.5 meV, which is four spacings of the lower half of the modes. The modes have Bose–Einstein statistics, and the structure is frozen at every temperature. Anharmonicity, the long free paths of sound waves, any electrons' heat and a film's interfaces are left out.", "known_error": "It usually reads low, and it failed its check on films. For about 55 bulk oxide glasses at room temperature, it gave a median 0.8 of the measured value, and 0.65 to 1.1 for eight in ten. About a quarter of those were measured as diffusivities, which we multiplied by our own heat capacities. For 19 oxide and nitride films the median was 0.8 too, but that range was 0.5 to 1.6, and it predicted the changes between one laboratory's films no better than assuming none. In–Zn and In–Ga–Zn oxides read 0.45 to 0.75, and no oxide of Hf or Zr could be checked. Other temperatures are nearly unchecked, and the cold values can be much lower still, as Si₃N₄'s was at 100 K.", "at_300_k_w_per_m_k": 0.91, "along_x_y_and_z_at_300_k_w_per_m_k": [0.921, 0.912, 0.897], "by_temperature_w_per_m_k": {"100 K": 0.407, "150 K": 0.597, "200 K": 0.735, "250 K": 0.835, "300 K": 0.91, "400 K": 1.01, "500 K": 1.07, "600 K": 1.11}}, "dielectric_response": {"method": "Perturbation theory in r²SCAN+rVV10 by our DFT code, on a shifted 2×2×2 mesh, with the ions' part from the harmonic modes at Γ. One soft mode can dominate that part in a cell.", "known_error": "These weren't themselves checked against measurements. In 356 oxide cells both constants were a median 2% above those of a method in VASP, whose static constant erred by about 25% against measured oxides. That one was 1.6 to 1.8 times too high for five of nine films with much La or Zr, and only 0.4 to 0.6 of the four highest measured constants, those of Nb₂O₅, SrTa₂O₆, LaLuO₃ and a bismuth borate.", "electronic_dielectric_constant": 2.89, "static_dielectric_constant": 6.87, "mean_born_charges_e": {"Al": 2.79, "B": 2.32, "N": -2.15, "O": -1.84, "Si": 3.29, "Zr": 4.35}}, "run_times": ["r²SCAN+rVV10 relaxation, perturbation theory with a field and Allen–Feldman sums in our DFT code (102 atoms): 310 s on 16 vCPUs (AMD EPYC)."]}